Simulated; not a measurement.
{"formula": "Na2ZrMo3O12", "space_group": "C2/c", "property": "electric field gradients and quadrupole couplings", "method": {"name": "r²SCAN", "program": "dft", "known_error": "In our tests on 74 crystals, 83 quadrupole couplings of various elements lay typically 10% from the measured ones, and within 25% four times in five, though small ones can be far off."}, "notes": ["The gradients are for atoms at rest. Vzz is the tensor's principal value of largest size. A coupling is the size of eQVzz/h, for the isotope's tabulated quadrupole moment Q (Stone, IAEA, INDC(NDS)-0833, 2021). A site's number counts its element's sites in the structure's order.", "The remaining notes are on the crystal's structure and ground state.", "A real form can lie above another if it is made at high pressure or temperature. DFT can also misrank two forms, as r²SCAN puts rutile above anatase, and hcp Co above bcc.", "In a wide-gap oxide of Ti, V, Nb, Ta, Mo or W, the gap in r²SCAN is typically 0 to 15% below the measured edge of absorption, by our tests."], "caution": "Some of these results are doubtful; see the notes after them.", "values": {"sites": {"Na": {"Vzz_1e21_V_per_m2": 0.56, "asymmetry": 0.35, "Vzz_axis": "at 84° to its shortest bond (to O)", "isotope": "23Na", "quadrupole_coupling_size_MHz": 1.41, "highest_NQR_line_MHz": 0.719}, "Zr": {"Vzz_1e21_V_per_m2": 3.54, "asymmetry": 0.17, "isotope": "91Zr", "quadrupole_coupling_size_MHz": 15.1, "highest_NQR_line_MHz": 4.49}, "Mo1": {"Vzz_1e21_V_per_m2": 4.75, "asymmetry": 0.59, "isotope": "95Mo", "quadrupole_coupling_size_MHz": 2.53, "highest_NQR_line_MHz": 0.716}, "Mo2": {"Vzz_1e21_V_per_m2": 9.32, "asymmetry": 0.94, "isotope": "95Mo", "quadrupole_coupling_size_MHz": 4.96, "highest_NQR_line_MHz": 1.32}, "O1": {"Vzz_1e21_V_per_m2": 4.31, "asymmetry": 0.51, "isotope": "17O", "quadrupole_coupling_size_MHz": 2.67, "highest_NQR_line_MHz": 0.764}, "O2": {"Vzz_1e21_V_per_m2": 3.8, "asymmetry": 0.74, "isotope": "17O", "quadrupole_coupling_size_MHz": 2.35, "highest_NQR_line_MHz": 0.649}, "O3": {"Vzz_1e21_V_per_m2": -1.94, "asymmetry": 0.72, "isotope": "17O", "quadrupole_coupling_size_MHz": 1.2, "highest_NQR_line_MHz": 0.333}, "O4": {"Vzz_1e21_V_per_m2": -2.79, "asymmetry": 0.99, "isotope": "17O", "quadrupole_coupling_size_MHz": 1.73, "highest_NQR_line_MHz": 0.457}, "O5": {"Vzz_1e21_V_per_m2": -2.08, "asymmetry": 0.17, "isotope": "17O", "quadrupole_coupling_size_MHz": 1.29, "highest_NQR_line_MHz": 0.383}, "O6": {"Vzz_1e21_V_per_m2": 3.05, "asymmetry": 0.3, "isotope": "17O", "quadrupole_coupling_size_MHz": 1.89, "highest_NQR_line_MHz": 0.556}}}, "structure": {"cell": {"a": 16.335, "b": 11.289, "c": 5.014, "beta": 103.74}, "sites": [["Na", "8f", 0.1625, 0.12, 0.407], ["Zr", "4e", 0, 0.3742, 0.25], ["Mo", "4e", 0, 0.8562, 0.25], ["Mo", "8f", 0.1633, 0.3933, 0.8945], ["O", "8f", 0.0493, 0.23, 0.5222], ["O", "8f", 0.0731, 0.462, 0.624], ["O", "8f", 0.0785, 0.0561, 0.9461], ["O", "8f", 0.103, 0.3092, 0.0868], ["O", "8f", 0.2184, 0.2957, 0.7441], ["O", "8f", 0.2323, 0.4705, 0.1626]], "relaxed_in": "r²SCAN", "starting_structure": "a calculated one from the Materials Project"}, "ground_state": {"method": "r²SCAN", "program": "dft", "energy_above_hull_meV_per_atom": 7, "magnetic_order": "none"}, "notes_on_the_results": {"notes": ["Where the asymmetry is near 1, Vzz's sign and axis say little.", "The remaining notes are on the crystal's structure and ground state.", "The crystal's relaxation moved far from the starting structure.", "The crystal lies 7 meV per atom above another structure of this formula, one built by analogy with a form of Na₂ThMo₃O₁₂, in space group C2/c too but with its atoms arranged differently."]}, "run_times": {"this_property": ["r²SCAN single point with electric field gradients (36 atoms, 96 k-points): 23 s on 16 vCPUs (AMD EPYC)."]}}